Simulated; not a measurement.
{"formula": "Mg8RhZn2", "space_group": "C2/m", "property": "electric field gradients and quadrupole couplings", "method": {"name": "r²SCAN", "program": "dft", "known_error": "In our tests on 74 crystals, 83 quadrupole couplings of various elements lay typically 10% from the measured ones, and within 25% four times in five, though small ones can be far off."}, "notes": ["The gradients are for atoms at rest. Vzz is the tensor's principal value of largest size. A coupling is the size of eQVzz/h, for the isotope's tabulated quadrupole moment Q (Stone, IAEA, INDC(NDS)-0833, 2021). A site's number counts its element's sites in the structure's order."], "caution": "Some of these results are doubtful; see the notes after them.", "structure": {"cell": {"a": 15.102, "b": 4.576, "c": 6.639, "beta": 113.35}, "sites": [["Mg", "4i", 0.1051, 0, 0.4295], ["Mg", "4i", 0.1608, 0, 0.9245], ["Mg", "4i", 0.3198, 0, 0.7565], ["Mg", "4i", 0.4793, 0, 0.2164], ["Rh", "2a", 0, 0, 0], ["Zn", "4i", 0.3153, 0, 0.3269]], "relaxed_in": "r²SCAN", "starting_structure": "a calculated one from the Alexandria database"}, "values": {"sites": {"Mg1": {"Vzz_1e21_V_per_m2": 1.96, "asymmetry": 0.65, "isotope": "25Mg", "quadrupole_coupling_size_MHz": 9.44, "highest_NQR_line_MHz": 2.65}, "Mg2": {"Vzz_1e21_V_per_m2": -0.97, "asymmetry": 0.1, "isotope": "25Mg", "quadrupole_coupling_size_MHz": 4.67, "highest_NQR_line_MHz": 1.4}, "Mg3": {"Vzz_1e21_V_per_m2": -0.33, "asymmetry": 0.67, "isotope": "25Mg", "quadrupole_coupling_size_MHz": 1.57, "highest_NQR_line_MHz": 0.438}, "Mg4": {"Vzz_1e21_V_per_m2": -1.2, "asymmetry": 0.58, "isotope": "25Mg", "quadrupole_coupling_size_MHz": 5.8, "highest_NQR_line_MHz": 1.64}, "Rh": {"Vzz_1e21_V_per_m2": -2.28, "asymmetry": 0.08}, "Zn": {"Vzz_1e21_V_per_m2": 2.62, "asymmetry": 0.52, "Vzz_axis": "towards a neighbouring Mg", "isotope": "67Zn", "quadrupole_coupling_size_MHz": 7.73, "highest_NQR_line_MHz": 2.21}}}, "ground_state": {"method": "r²SCAN", "program": "dft", "energy_above_hull_meV_per_atom": 50, "magnetic_order": "none"}, "notes_on_the_results": {"notes": ["At Mg1, Mg2, Mg3, Mg4 and Rh, a coarser mesh of k-points may change the gradient by up to a quarter, or by 0.04 × 10²¹ V/m² where it is small."]}, "run_times": {"this_property": ["r²SCAN single point with electric field gradients, 2 runs (11 atoms): 15 s (432 k-points) and 19 s (960 k-points) on 16 vCPUs (AMD EPYC)."]}}